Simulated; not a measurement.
{"formula": "Ta2NbTe2Se4", "space_group": "P3m1", "property": "plasma frequency and Fermi velocity", "method": {"name": "r²SCAN+rVV10", "program": "The DFT code and BoltzTraP2 26.3.1", "known_error": "In our tests on 28 metals, its plasma frequencies missed the measured ones by 13% in the median and were mostly too high, most of all in the magnets Fe and FeSn, at 1.7 and 2.6 times the measured."}, "notes": ["BoltzTraP2 interpolated the bands from 3344 irreducible k-points. The sums over the Fermi surface are at 300 K, without spin–orbit coupling. The plasma frequency is Drude's, unscreened. All electrons are taken to have one mean free path λ, which isn't calculated. Correlations that make electrons heavier are left out.", "These are the figures of the magnetic order that is given, and can change much with that order.", "The remaining notes are on the crystal's structure and ground state.", "r²SCAN+rVV10 can give a metal moments that are too large, or that the real one lacks, and can choose the wrong order."], "caution": "Some of these results are doubtful; see the notes after them.", "structure": {"cell": {"a": 3.519, "c": 20.756}, "sites": [["Ta", "1a", 0, 0, 0], ["Ta", "1b", "1/3", "2/3", 0.3113], ["Nb", "1a", 0, 0, 0.6412], ["Te", "1b", "1/3", "2/3", 0.5499], ["Te", "1b", "1/3", "2/3", 0.7327], ["Se", "1a", 0, 0, 0.2321], ["Se", "1a", 0, 0, 0.3907], ["Se", "1b", "1/3", "2/3", 0.0793], ["Se", "1b", "1/3", "2/3", 0.9206]], "relaxed_in": "r²SCAN+rVV10", "starting_structure": "a calculated one from the Alexandria database"}, "values": {"plasma_frequency_eV": 1.63, "rms_fermi_velocity_1e5_m_per_s": 2.47, "resistivity_times_mean_free_path_1e-16_ohm_m2": 50.4, "lowest_plasma_frequency_eV": 0.01, "highest_plasma_frequency_eV": 1.99, "resistivity_times_mean_free_path_along_best_axis_1e-16_ohm_m2": 33.6, "resistivity_times_mean_free_path_along_worst_axis_1e-16_ohm_m2": null}, "ground_state": {"method": "r²SCAN+rVV10", "program": "dft", "energy_above_hull_meV_per_atom": 37, "magnetic_order": "antiferromagnetic", "kind_of_order_is_decided_in_this_method": false}, "notes_on_the_results": {"notes": ["The plasma frequency is 1.99 eV in the ab plane and 0.01 along c, with a root mean square of 1.63. On their own k-mesh, these sums have 0.41 states per eV and atom at the Fermi level.", "The resistivity times λ is 33.6 × 10⁻¹⁶ Ω m² in the ab plane and over 100000 along c, with a harmonic mean of 50.4. A product of over 999 isn't given as a value, since it is only rough, and the k-mesh's noise can make it far too low.", "A plasma frequency under 0.2 eV may be mostly the k-mesh's noise.", "The remaining notes are on the crystal's structure and ground state.", "The magnetic order is undecided, since the lowest states are too close to rank with confidence."]}, "run_times": {"this_property": ["r²SCAN+rVV10 single point with band energies, 19 runs (18 atoms, 225 k-points, spin-polarised): from 47 s (bands at 27 k-points) to 6.6 min (bands at 478 k-points) on 16 vCPUs (AMD EPYC), summing to 82 min.", "BoltzTraP2, band interpolation and Boltzmann transport, 5 runs (18 atoms, 20 bands): from 4 s (27 irreducible k-points) to 12 s (1,206 irreducible k-points) on 4 vCPUs (Intel Xeon), summing to 30 s.", "BoltzTraP2, band interpolation and Boltzmann transport (18 atoms, 20 bands, 3,344 irreducible k-points): 98 s on 32 vCPUs (AMD EPYC).", "Together these used 23 vCPU-hours."]}}